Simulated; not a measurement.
{"material": "amorphous Hf₂Sc₂O₇ on GaP", "family": "amorphous insulators on silicon, germanium and other cubic channels", "design": {"channel": "GaP", "host": "Hf", "guest": "Sc", "share": 0.5, "nitrogen": 0}, "what": "one periodic stack of amorphous Hf₂Sc₂O₇ and GaP(001), with two interfaces", "formula": "Ga48Hf22Sc22O89P40", "method": "A stack is periodic, with two abrupt interfaces on GaP(001), and has no native oxide, interlayer, hydrogen or fixed charge. Both of the channel's faces end in Ga. The insulator has just enough extra anions to take the electrons of the faces' cut bonds. The insulator was melted and quenched between the faces by the learned potential PET-MAD, with every mass set to 25 u, under restraints that keep the channel whole, its back bonds free of anions, the anions apart and the film unpolarised. Then r²SCAN relaxed it for up to about eight steps at one k-point, with the channel's inner planes held, and lined up the two sides by the potentials at their atoms. The insulator's edges are medians over 6 cells of the glass alone, which PET-MAD quenched and r²SCAN relaxed. They are from PBE0 with 1/ε∞ of exact exchange, in one snapshot of PET-MAD's zero-point and 300 K vibrations. The channel's edges are HSE06's at r²SCAN's lattice, with the valence edge raised as spin–orbit coupling raises r²SCAN's. The code is our DFT code, but for the channel's lattice and spin–orbit shift and the glass's ε∞, which are VASP's.", "check_against_measurements": {"summary": "This method failed its check, against internal photoemission from one group on 12 channels and photoemission from seven groups on silicon. Between channels, a change in the insulator's conduction edge over the channel's valence edge was 0.68 eV off (root mean square), where 0.5 was allowed and predicting no change gives 0.70. A change of insulator was 0.69 eV off for electrons, against 0.64, and 0.87 for holes, against 0.92. Without silica, both were about twice as far off as predicting no change. Against internal photoemission, the conduction edges of insulators other than silica lay 0.5 eV too low on silicon, on average, and 0.5 eV too high on germanium. Barriers for holes were 0.7 eV too high on average, and Al₂O₃'s and HfO₂'s on silicon 0.9 to 2.3 eV too high. Nine of the alloy channels weren't compared, SiGe among them. The channel's gap, which the barrier for electrons subtracts, is unchecked, as are the density, the permittivity and the bonds.", "properties": {}}, "caveats": ["The potential feels no long-range field, and it sets where the ions near the interface end up, and so the interface's dipole. Melting eight pairs again in r²SCAN moved their mean barriers by up to 0.7 eV, and the standard errors leave that out.", "A stack has a gap if r²SCAN gives it over 0.3 eV at its one k-point. The others are averaged in, and the mean is unsound if they are the majority.", "By our own rule, a cell is partly crystallised if its cations' strongest Bragg peak is over half a perfect crystal's. Glassy ones have 0.15 to 0.4 of it, and some lie between.", "The hybrid's gaps of these glasses can miss those of real films by about 2 eV either way. Silica's is 9.9 eV against a measured 8.9 (Afanas'ev and Stesmans, 2000)."], "this_stack": {"electron_barrier_ev": 1.713, "hole_barrier_ev": 2.127, "r2scan_gap_at_one_k_point_ev": 2.231}, "mean_of_all_stacks": {"electron_barrier_ev": 1.483, "hole_barrier_ev": 2.359, "percent_with_a_gap": 100.0}, "partly_crystallised": false, "strongest_bragg_peak_of_the_cations": 0.299, "mean_atom_of_the_channel_faces": {"bonds_to_insulator_anions": 2.062, "bonds_to_insulator_cations": 0.0, "bonds_along_the_face": 0.0, "share_with_under_four_bonds": 0.062}, "largest_force_left_ev_angstrom": 0.142, "quench_ps": 14.1, "structure_from_learned_potential": {"lattice_angstrom": [[10.9, 0.0, 0.0], [0.0, 10.9, 0.0], [0.0, 0.0, 30.952]], "sites_fractional": [["Ga", 0.0223, 0.0377, 0.4355], ["Ga", 0.308, 0.283, 0.441], ["Ga", 0.9954, 0.4862, 0.4383], ["Ga", 0.2804, 0.7805, 0.4458], ["Ga", 0.4967, 0.9905, 0.44], ["Ga", 0.7788, 0.2639, 0.44], ["Ga", 0.4971, 0.5211, 0.4373], ["Ga", 0.725, 0.7208, 0.448], ["P", 0.1408, 0.3738, 0.3991], ["P", 0.3881, 0.1299, 0.3954], ["P", 0.1279, 0.879, 0.4015], ["P", 0.3725, 0.641, 0.3941], ["P", 0.6291, 0.3784, 0.4003], ["P", 0.8776, 0.1295, 0.3922], ["P", 0.6322, 0.8694, 0.3995], ["P", 0.8699, 0.6207, 0.3982], ["Ga", 0.0094, 0.2564, 0.3515], ["Ga", 0.2523, 0.004, 0.3534], ["Ga", 0.9976, 0.7506, 0.3551], ["Ga", 0.2526, 0.5053, 0.3526], ["Ga", 0.5084, 0.2558, 0.3521], ["Ga", 0.7492, 0.9963, 0.3525], ["Ga", 0.5055, 0.7547, 0.3518], ["Ga", 0.7506, 0.4997, 0.3525], ["P", 0.125, 0.125, 0.3081], ["P", 0.375, 0.375, 0.3081], ["P", 0.125, 0.625, 0.3081], ["P", 0.375, 0.875, 0.3081], ["P", 0.625, 0.125, 0.3081], ["P", 0.875, 0.375, 0.3081], ["P", 0.625, 0.625, 0.3081], ["P", 0.875, 0.875, 0.3081], ["Ga", 0.0, 0.0, 0.2641], ["Ga", 0.25, 0.25, 0.2641], ["Ga", 0.0, 0.5, 0.2641], ["Ga", 0.25, 0.75, 0.2641], ["Ga", 0.5, 0.0, 0.2641], ["Ga", 0.75, 0.25, 0.2641], ["Ga", 0.5, 0.5, 0.2641], ["Ga", 0.75, 0.75, 0.2641], ["P", 0.125, 0.375, 0.2201], ["P", 0.375, 0.125, 0.2201], ["P", 0.125, 0.875, 0.2201], ["P", 0.375, 0.625, 0.2201], ["P", 0.625, 0.375, 0.2201], ["P", 0.875, 0.125, 0.2201], ["P", 0.625, 0.875, 0.2201], ["P", 0.875, 0.625, 0.2201], ["Ga", 0.0, 0.25, 0.1761], ["Ga", 0.25, 0.0, 0.1761], ["Ga", 0.0, 0.75, 0.1761], ["Ga", 0.25, 0.5, 0.1761], ["Ga", 0.5, 0.25, 0.1761], ["Ga", 0.75, 0.0, 0.1761], ["Ga", 0.5, 0.75, 0.1761], ["Ga", 0.75, 0.5, 0.1761], ["P", 0.125, 0.125, 0.1321], ["P", 0.375, 0.375, 0.1321], ["P", 0.125, 0.625, 0.1321], ["P", 0.375, 0.875, 0.1321], ["P", 0.625, 0.125, 0.1321], ["P", 0.875, 0.375, 0.1321], ["P", 0.625, 0.625, 0.1321], ["P", 0.875, 0.875, 0.1321], ["Ga", 0.9961, 0.9997, 0.0894], ["Ga", 0.2498, 0.2538, 0.0844], ["Ga", 0.0049, 0.4941, 0.0849], ["Ga", 0.2569, 0.747, 0.0887], ["Ga", 0.4927, 0.0027, 0.0887], ["Ga", 0.7494, 0.2532, 0.087], ["Ga", 0.507, 0.4939, 0.0877], ["Ga", 0.7579, 0.7457, 0.0875], ["P", 0.132, 0.3778, 0.0337], ["P", 0.372, 0.1229, 0.0392], ["P", 0.1277, 0.8764, 0.0493], ["P", 0.3864, 0.6231, 0.0441], ["P", 0.6377, 0.3849, 0.0414], ["P", 0.8696, 0.1199, 0.0441], ["P", 0.6254, 0.8798, 0.0489], ["P", 0.8805, 0.6177, 0.0404], ["Ga", 0.9935, 0.2362, 0.9979], ["Ga", 0.2122, 0.0185, 0.0009], ["Ga", 0.0272, 0.7379, 0.0044], ["Ga", 0.2651, 0.5278, 0.9906], ["Ga", 0.5115, 0.2519, 0.0023], ["Ga", 0.7152, 0.0211, 0.0015], ["Ga", 0.5288, 0.7409, 0.0041], ["Ga", 0.7527, 0.5229, 0.984], ["Sc", 0.083, 0.6677, 0.6261], ["Sc", 0.2126, 0.5425, 0.5157], ["Hf", 0.5034, 0.8828, 0.7686], ["O", 0.1562, 0.9033, 0.8053], ["O", 0.8204, 0.7425, 0.4949], ["O", 0.9462, 0.6859, 0.6688], ["O", 0.256, 0.0106, 0.5596], ["O", 0.9107, 0.4984, 0.7596], ["O", 0.4548, 0.7095, 0.7856], ["O", 0.1573, 0.6633, 0.9734], ["O", 0.6357, 0.1552, 0.9715], ["O", 0.582, 0.6372, 0.4705], ["O", 0.505, 0.2797, 0.797], ["Hf", 0.5334, 0.9234, 0.9124], ["Hf", 0.5772, 0.4365, 0.6513], ["Hf", 0.0082, 0.9633, 0.7661], ["Sc", 0.5815, 0.681, 0.8352], ["O", 0.5651, 0.024, 0.4927], ["O", 0.3512, 0.205, 0.4933], ["O", 0.6824, 0.4287, 0.9364], ["Sc", 0.2167, 0.7479, 0.7344], ["O", 0.5552, 0.2829, 0.8896], ["Sc", 0.2035, 0.16, 0.5267], ["O", 0.1496, 0.8155, 0.8868], ["Sc", 0.0639, 0.7447, 0.8333], ["O", 0.8846, 0.1025, 0.9105], ["O", 0.1115, 0.1139, 0.7433], ["O", 0.163, 0.3791, 0.7351], ["Hf", 0.4406, 0.4489, 0.8016], ["O", 0.5969, 0.0415, 0.7457], ["O", 0.7591, 0.6064, 0.8485], ["O", 0.1361, 0.3467, 0.5177], ["O", 0.0951, 0.8738, 0.7167], ["O", 0.4192, 0.5188, 0.5413], ["Hf", 0.0306, 0.9632, 0.9244], ["Sc", 0.4278, 0.9487, 0.5342], ["Sc", 0.0988, 0.2479, 0.6925], ["O", 0.0389, 0.5702, 0.4877], ["O", 0.3853, 0.4199, 0.4674], ["O", 0.5357, 0.3316, 0.5968], ["O", 0.7019, 0.5703, 0.6868], ["Sc", 0.5456, 0.628, 0.7255], ["O", 0.6509, 0.6636, 0.971], ["O", 0.3443, 0.1779, 0.7405], ["O", 0.0532, 0.2933, 0.8146], ["O", 0.8958, 0.0546, 0.8132], ["Sc", 0.5199, 0.2018, 0.7229], ["O", 0.0945, 0.8496, 0.6233], ["O", 0.9233, 0.286, 0.6881], ["O", 0.5926, 0.8072, 0.7138], ["O", 0.4096, 0.0538, 0.8991], ["Hf", 0.4373, 0.337, 0.5335], ["Sc", 0.7703, 0.9224, 0.8408], ["O", 0.903, 0.3617, 0.4638], ["O", 0.3988, 0.5017, 0.7426], ["O", 0.0552, 0.1835, 0.5715], ["O", 0.489, 0.5279, 0.8592], ["O", 0.6388, 0.0431, 0.8669], ["O", 0.6494, 0.7968, 0.8849], ["O", 0.6102, 0.3057, 0.5184], ["O", 0.6393, 0.5653, 0.7779], ["O", 0.2994, 0.1525, 0.8358], ["Sc", 0.784, 0.6729, 0.6375], ["O", 0.9169, 0.4104, 0.5551], ["O", 0.4525, 0.0761, 0.6735], ["O", 0.8975, 0.8548, 0.8845], ["O", 0.4328, 0.9802, 0.8171], ["O", 0.5135, 0.7978, 0.551], ["O", 0.8409, 0.3135, 0.8707], ["Sc", 0.8114, 0.6386, 0.7881], ["Sc", 0.656, 0.1336, 0.5318], ["O", 0.3549, 0.5732, 0.9384], ["O", 0.2074, 0.6317, 0.6826], ["O", 0.2241, 0.1224, 0.6507], ["Hf", 0.6951, 0.9557, 0.6966], ["O", 0.3479, 0.8777, 0.7305], ["Sc", 0.9571, 0.8763, 0.6693], ["O", 0.8615, 0.5969, 0.9367], ["O", 0.0053, 0.5602, 0.844], ["O", 0.0786, 0.102, 0.9725], ["O", 0.1655, 0.3782, 0.6499], ["O", 0.5004, 0.0971, 0.5723], ["O", 0.2088, 0.9221, 0.9514], ["O", 0.0602, 0.1199, 0.4839], ["O", 0.6698, 0.8221, 0.8004], ["O", 0.6941, 0.9226, 0.9525], ["O", 0.4224, 0.3234, 0.6691], ["Hf", 0.2953, 0.4698, 0.6886], ["O", 0.1037, 0.0621, 0.8745], ["O", 0.7265, 0.5327, 0.5264], ["Hf", 0.9642, 0.1759, 0.8536], ["Sc", 0.8046, 0.4229, 0.7083], ["O", 0.4535, 0.563, 0.6679], ["Hf", 0.4114, 0.1832, 0.6227], ["Hf", 0.8947, 0.6034, 0.5285], ["O", 0.1493, 0.6463, 0.7835], ["Hf", 0.49, 0.1521, 0.8479], ["O", 0.9131, 0.665, 0.5872], ["Hf", 0.944, 0.2539, 0.5209], ["Hf", 0.8363, 0.1937, 0.6377], ["Sc", 0.7246, 0.3938, 0.5702], ["Hf", 0.7508, 0.2403, 0.9243], ["O", 0.9679, 0.0625, 0.6442], ["O", 0.4419, 0.8274, 0.9615], ["O", 0.9401, 0.8399, 0.9657], ["O", 0.6973, 0.1135, 0.6625], ["Sc", 0.8651, 0.5001, 0.8819], ["O", 0.7989, 0.2026, 0.5718], ["O", 0.3693, 0.91, 0.4679], ["Sc", 0.2893, 0.0374, 0.7063], ["O", 0.799, 0.1658, 0.4891], ["O", 0.39, 0.8209, 0.8806], ["O", 0.8618, 0.9549, 0.7231], ["Sc", 0.2245, 0.2346, 0.7858], ["Hf", 0.5643, 0.6305, 0.5413], ["Hf", 0.7902, 0.769, 0.9309], ["O", 0.1516, 0.5507, 0.5772], ["O", 0.9243, 0.8002, 0.7956], ["Hf", 0.2726, 0.9695, 0.8548], ["O", 0.6378, 0.3462, 0.7089], ["O", 0.4222, 0.352, 0.966], ["Sc", 0.1229, 0.0259, 0.6074], ["O", 0.765, 0.3764, 0.6354], ["O", 0.2666, 0.4125, 0.8113], ["O", 0.3005, 0.2758, 0.5764], ["O", 0.6381, 0.5664, 0.6], ["O", 0.2593, 0.6955, 0.4939], ["Hf", 0.0826, 0.4727, 0.79], ["Sc", 0.1284, 0.3688, 0.5858], ["Hf", 0.5036, 0.4415, 0.919], ["O", 0.7736, 0.8522, 0.6485], ["O", 0.8763, 0.3102, 0.963], ["Hf", 0.2853, 0.7553, 0.9312]]}, "structure_after_r2scan": {"lattice_angstrom": [[10.9, 0.0, 0.0], [0.0, 10.9, 0.0], [0.0, 0.0, 30.952]], "sites_fractional": [["Ga", 0.0119, 0.0307, 0.435], ["Ga", 0.2987, 0.2756, 0.4401], ["Ga", 0.986, 0.4786, 0.4381], ["Ga", 0.2696, 0.7757, 0.4463], ["Ga", 0.4863, 0.9835, 0.4408], ["Ga", 0.7669, 0.2587, 0.4392], ["Ga", 0.4885, 0.5141, 0.4365], ["Ga", 0.7163, 0.7157, 0.4476], ["P", 0.1346, 0.3705, 0.3989], ["P", 0.3845, 0.1256, 0.3953], ["P", 0.1226, 0.8762, 0.4007], ["P", 0.3658, 0.6387, 0.3944], ["P", 0.623, 0.3762, 0.3994], ["P", 0.8712, 0.1275, 0.3916], ["P", 0.626, 0.8668, 0.3999], ["P", 0.8648, 0.6183, 0.3983], ["Ga", 0.0056, 0.2531, 0.3515], ["Ga", 0.2492, 0.0009, 0.3533], ["Ga", 0.9945, 0.7475, 0.3547], ["Ga", 0.2489, 0.502, 0.3524], ["Ga", 0.5046, 0.2521, 0.3517], ["Ga", 0.7451, 0.9927, 0.3523], ["Ga", 0.5017, 0.7514, 0.352], ["Ga", 0.7478, 0.4974, 0.3523], ["P", 0.125, 0.125, 0.3081], ["P", 0.375, 0.375, 0.3081], ["P", 0.125, 0.625, 0.3081], ["P", 0.375, 0.875, 0.3081], ["P", 0.625, 0.125, 0.3081], ["P", 0.875, 0.375, 0.3081], ["P", 0.625, 0.625, 0.3081], ["P", 0.875, 0.875, 0.3081], ["Ga", 0.0, 0.0, 0.2641], ["Ga", 0.25, 0.25, 0.2641], ["Ga", 0.0, 0.5, 0.2641], ["Ga", 0.25, 0.75, 0.2641], ["Ga", 0.5, 0.0, 0.2641], ["Ga", 0.75, 0.25, 0.2641], ["Ga", 0.5, 0.5, 0.2641], ["Ga", 0.75, 0.75, 0.2641], ["P", 0.125, 0.375, 0.2201], ["P", 0.375, 0.125, 0.2201], ["P", 0.125, 0.875, 0.2201], ["P", 0.375, 0.625, 0.2201], ["P", 0.625, 0.375, 0.2201], ["P", 0.875, 0.125, 0.2201], ["P", 0.625, 0.875, 0.2201], ["P", 0.875, 0.625, 0.2201], ["Ga", 0.0, 0.25, 0.1761], ["Ga", 0.25, 0.0, 0.1761], ["Ga", 0.0, 0.75, 0.1761], ["Ga", 0.25, 0.5, 0.1761], ["Ga", 0.5, 0.25, 0.1761], ["Ga", 0.75, 0.0, 0.1761], ["Ga", 0.5, 0.75, 0.1761], ["Ga", 0.75, 0.5, 0.1761], ["P", 0.125, 0.125, 0.1321], ["P", 0.375, 0.375, 0.1321], ["P", 0.125, 0.625, 0.1321], ["P", 0.375, 0.875, 0.1321], ["P", 0.625, 0.125, 0.1321], ["P", 0.875, 0.375, 0.1321], ["P", 0.625, 0.625, 0.1321], ["P", 0.875, 0.875, 0.1321], ["Ga", 0.9957, 0.9999, 0.0891], ["Ga", 0.2484, 0.2527, 0.085], ["Ga", 0.0026, 0.4963, 0.0851], ["Ga", 0.2555, 0.7475, 0.0886], ["Ga", 0.491, 0.0043, 0.0892], ["Ga", 0.7482, 0.2543, 0.0873], ["Ga", 0.5039, 0.4981, 0.0881], ["Ga", 0.7572, 0.7462, 0.0872], ["P", 0.1324, 0.3803, 0.0362], ["P", 0.3669, 0.1195, 0.0392], ["P", 0.1278, 0.8766, 0.0488], ["P", 0.3821, 0.6237, 0.0441], ["P", 0.6349, 0.3885, 0.0424], ["P", 0.865, 0.1185, 0.0443], ["P", 0.6217, 0.8803, 0.0498], ["P", 0.8773, 0.6181, 0.0398], ["Ga", 0.9953, 0.2408, 0.0027], ["Ga", 0.2102, 0.0121, 0.9976], ["Ga", 0.0292, 0.7361, 0.0043], ["Ga", 0.2726, 0.514, 0.9906], ["Ga", 0.5005, 0.2588, 0.0058], ["Ga", 0.704, 0.0232, 0.0023], ["Ga", 0.5173, 0.7485, 0.0044], ["Ga", 0.7383, 0.5269, 0.9842], ["Sc", 0.0537, 0.6604, 0.6242], ["Sc", 0.1994, 0.5392, 0.5155], ["Hf", 0.4722, 0.8549, 0.7687], ["O", 0.1149, 0.9061, 0.8045], ["O", 0.8081, 0.734, 0.4957], ["O", 0.9175, 0.6813, 0.6679], ["O", 0.2522, 0.025, 0.57], ["O", 0.8892, 0.4984, 0.76], ["O", 0.4455, 0.6681, 0.7881], ["O", 0.158, 0.6609, 0.9739], ["O", 0.6287, 0.1639, 0.975], ["O", 0.5707, 0.6336, 0.4691], ["O", 0.4703, 0.2815, 0.8005], ["Hf", 0.525, 0.9156, 0.9103], ["Hf", 0.5475, 0.4174, 0.6462], ["Hf", 0.9746, 0.9616, 0.7648], ["Sc", 0.5503, 0.6805, 0.8456], ["O", 0.555, 0.0087, 0.4939], ["O", 0.3354, 0.1955, 0.4929], ["O", 0.6606, 0.4235, 0.9367], ["Sc", 0.1753, 0.7326, 0.7279], ["O", 0.4932, 0.2654, 0.8924], ["Sc", 0.1875, 0.1567, 0.527], ["O", 0.1763, 0.7931, 0.8772], ["Sc", 0.0423, 0.743, 0.8331], ["O", 0.8713, 0.1077, 0.9165], ["O", 0.0796, 0.1101, 0.7438], ["O", 0.1351, 0.368, 0.7339], ["Hf", 0.4098, 0.4542, 0.8005], ["O", 0.5551, 0.0148, 0.7442], ["O", 0.7241, 0.5888, 0.8449], ["O", 0.1174, 0.3363, 0.5162], ["O", 0.0648, 0.8744, 0.7146], ["O", 0.4008, 0.5139, 0.5388], ["Hf", 0.0086, 0.9768, 0.9289], ["Sc", 0.4169, 0.9407, 0.5345], ["Sc", 0.0548, 0.2385, 0.692], ["O", 0.0266, 0.5626, 0.4875], ["O", 0.3753, 0.4125, 0.4657], ["O", 0.5156, 0.324, 0.5911], ["O", 0.6698, 0.5538, 0.6799], ["Sc", 0.5193, 0.6035, 0.7202], ["O", 0.6445, 0.6727, 0.9732], ["O", 0.3199, 0.1578, 0.7397], ["O", 0.0287, 0.2884, 0.815], ["O", 0.8687, 0.0534, 0.8135], ["Sc", 0.4888, 0.176, 0.7131], ["O", 0.0599, 0.8447, 0.6214], ["O", 0.8775, 0.2776, 0.6922], ["O", 0.5625, 0.784, 0.7136], ["O", 0.3809, 0.0237, 0.8955], ["Hf", 0.4205, 0.3309, 0.532], ["Sc", 0.7549, 0.9049, 0.8388], ["O", 0.8902, 0.3561, 0.4635], ["O", 0.3681, 0.4858, 0.7387], ["O", 0.0358, 0.1727, 0.5698], ["O", 0.4734, 0.5134, 0.8598], ["O", 0.6092, 0.0286, 0.8615], ["O", 0.6614, 0.7966, 0.8857], ["O", 0.5921, 0.2949, 0.5153], ["O", 0.6436, 0.5303, 0.7614], ["O", 0.271, 0.148, 0.834], ["Sc", 0.7559, 0.66, 0.6344], ["O", 0.9023, 0.3984, 0.5547], ["O", 0.4097, 0.0483, 0.6696], ["O", 0.8981, 0.856, 0.8869], ["O", 0.392, 0.9561, 0.8145], ["O", 0.4989, 0.7895, 0.5511], ["O", 0.8221, 0.3107, 0.8746], ["Sc", 0.7781, 0.6353, 0.7865], ["Sc", 0.6409, 0.125, 0.5317], ["O", 0.3433, 0.5657, 0.9367], ["O", 0.1764, 0.6137, 0.6782], ["O", 0.1837, 0.1106, 0.6534], ["Hf", 0.6597, 0.9355, 0.6956], ["O", 0.3149, 0.8512, 0.7315], ["Sc", 0.923, 0.8696, 0.6673], ["O", 0.8413, 0.5956, 0.9353], ["O", 0.9822, 0.5583, 0.844], ["O", 0.0763, 0.1083, 0.9748], ["O", 0.1264, 0.3635, 0.6483], ["O", 0.4875, 0.0846, 0.5723], ["O", 0.1853, 0.9156, 0.9478], ["O", 0.0462, 0.1075, 0.4847], ["O", 0.6402, 0.8029, 0.8017], ["O", 0.6809, 0.9273, 0.9529], ["O", 0.3882, 0.2982, 0.6626], ["Hf", 0.2659, 0.4498, 0.6846], ["O", 0.0769, 0.0596, 0.8751], ["O", 0.7115, 0.5221, 0.5241], ["Hf", 0.9402, 0.1742, 0.8531], ["Sc", 0.7541, 0.4238, 0.7166], ["O", 0.4218, 0.5422, 0.6633], ["Hf", 0.3653, 0.151, 0.6172], ["Hf", 0.8794, 0.5907, 0.5272], ["O", 0.1177, 0.6451, 0.7808], ["Hf", 0.46, 0.1432, 0.8456], ["O", 0.8888, 0.6512, 0.5864], ["Hf", 0.9274, 0.2425, 0.5192], ["Hf", 0.7943, 0.1877, 0.6409], ["Sc", 0.7045, 0.3822, 0.5673], ["Hf", 0.755, 0.2488, 0.9333], ["O", 0.9332, 0.0615, 0.6451], ["O", 0.4238, 0.8362, 0.9639], ["O", 0.9309, 0.8444, 0.9698], ["O", 0.6551, 0.1019, 0.6661], ["Sc", 0.8402, 0.4995, 0.8799], ["O", 0.7782, 0.1909, 0.5727], ["O", 0.3555, 0.9072, 0.4687], ["Sc", 0.2514, 0.0187, 0.7073], ["O", 0.7827, 0.1585, 0.4879], ["O", 0.4261, 0.7742, 0.8842], ["O", 0.8253, 0.9404, 0.7227], ["Sc", 0.2038, 0.2345, 0.7825], ["Hf", 0.5475, 0.6232, 0.5387], ["Hf", 0.7855, 0.7738, 0.9345], ["O", 0.1286, 0.5454, 0.5758], ["O", 0.8905, 0.8003, 0.798], ["Hf", 0.2389, 0.9687, 0.8514], ["O", 0.5974, 0.3295, 0.7046], ["O", 0.403, 0.3677, 0.9744], ["Sc", 0.0881, 0.0233, 0.6078], ["O", 0.7335, 0.3637, 0.6318], ["O", 0.2379, 0.4141, 0.8102], ["O", 0.2776, 0.2757, 0.5748], ["O", 0.6156, 0.5572, 0.5965], ["O", 0.2423, 0.6955, 0.4952], ["Hf", 0.0546, 0.47, 0.7893], ["Sc", 0.0982, 0.3642, 0.5837], ["Hf", 0.4805, 0.4278, 0.9183], ["O", 0.741, 0.8413, 0.6464], ["O", 0.8785, 0.3227, 0.9687], ["Hf", 0.2816, 0.7477, 0.9297]]}, "definitions": "The barrier for holes is the channel's valence edge less the insulator's, and that for electrons is the insulator's conduction edge less the channel's. By our own rule, the glass's valence edge passes over one filled level for every 20 anions, which in oxides usually puts it 0.2 to 0.7 eV under the highest, and with nitrogen can put it further. Its conduction edge passes over up to as many empty levels that are spread over fewer than ten atoms.", "run_times": ["r²SCAN and HSE06 on the channel's crystal in our DFT code (8 atoms): 15 s on 16 vCPUs (AMD EPYC).", "melt, quench and vibrations of the glass with PET-MAD, 6 runs (99 atoms): 1,914 to 2,050 s each on 4 vCPUs (AMD EPYC).", "r²SCAN relaxation of the glass in our DFT code, 6 runs (99 atoms): 105 to 473 s each on 16 vCPUs (AMD EPYC, Intel Xeon).", "levels of the glass in our DFT code, once with HSE06 and twice with dielectric-dependent PBE0, 6 runs (99 atoms): 345 to 867 s each on 16 vCPUs (AMD EPYC, Intel Xeon).", "melt and quench of the insulator on the channel with PET-MAD, 10 runs (221 atoms): 519 to 1,224 s each on 16 vCPUs (AMD EPYC, Intel Xeon).", "r²SCAN relaxation of the stack in our DFT code, 10 runs (221 atoms): 170 to 660 s each on 16 vCPUs (AMD EPYC, Intel Xeon)."]}